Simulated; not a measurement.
{"formula": "AgNpTiO6", "space_group": "P-31c", "property": "Bader charges", "method": {"name": "r²SCAN, with Bader's analysis of the density", "program": "our DFT code", "known_error": "In our tests on over 100 crystals, our DFT code's and VASP's mean charges of an element differed by 0.01 e in the median, and by about 0.3 e at most, in perchlorates, where our DFT code's match a calculation with all the electrons."}, "notes": ["A Bader charge is not an oxidation state: in a salt it's usually smaller, and in an alloy it also counts how the atoms share the space.", "Our own script averages the atoms' charges, and gives any maximum of the density on a bond between two like atoms of a non-metal or metalloid to those atoms.", "The values leave out spin–orbit coupling.", "The remaining notes are on the crystal's structure and ground state.", "Where empty 5f levels set the gap, that in r²SCAN can be far narrower than a hybrid functional's, and we haven't tested it against measurement.", "With spin–orbit coupling a gap in r²SCAN is usually too narrow, so it needn't be nearer the real one than the gap without."], "structure": {"cell": {"a": 5.372, "c": 9.618}, "sites": [["Ag", "2b", 0, 0, 0], ["Np", "2c", "1/3", "2/3", 0.25], ["Ti", "2d", "2/3", "1/3", 0.25], ["O", "12i", 0.0073, 0.3761, 0.6415]], "relaxed_in": "r²SCAN", "starting_structure": "a calculated one from the Alexandria database"}, "values": {"mean_charges_e": {"Ag": 0.89, "Np": 2.88, "Ti": 2.29, "O": -1.01}, "mean_basin_volumes_Å3": {"Ag": 17.6, "Np": 13.6, "Ti": 7.0, "O": 13.7}}, "ground_state": {"method": "r²SCAN", "program": "our DFT code", "energy_above_hull_meV_per_atom": 74, "magnetic_order": "none"}, "run_times": {"this_property": ["Our DFT code, r²SCAN single point with Bader charges (18 atoms, 196 k-points): 35 s on 4 vCPUs (Intel Xeon)."]}}